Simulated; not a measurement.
{"formula": "K4CeY3Te8", "space_group": "R-3m", "property": "a calculation that gave no result", "of": {"calculation": "an absorption spectrum", "settings": {"gap": "HSE06", "wavelength": 589, "thickness": 500}}, "method": {"name": "an absorption spectrum, for the crystal as relaxed in r²SCAN+rVV10", "program": "dft"}, "notes": ["The remaining notes are on the crystal's structure and ground state.", "r²SCAN leaves the 4f electron of trivalent Ce at the Fermi level, which can make an insulator a metal. A partly filled 4f shell has several states in r²SCAN, and a calculation can end in one that is up to 0.1 eV per atom above the lowest.", "The ground state leaves out spin–orbit coupling, which may narrow its gap.", "r²SCAN+rVV10 can choose the wrong magnetic order, or give one to a crystal that really has none."], "caution": "The crystal's structure or ground state is in some doubt; see the notes after the results.", "structure": {"cell": {"a": 9.019, "c": 24.293}, "sites": [["K", "3a", 0, 0, 0], ["K", "9e", 0.5, 0, 0], ["Ce", "3b", 0, 0, 0.5], ["Y", "9d", 0.5, 0, 0.5], ["Te", "6c", 0, 0, 0.237], ["Te", "18h", 0.1627, 0.8373, 0.0952]], "relaxed_in": "r²SCAN+rVV10", "starting_structure": "a calculated one from the Alexandria database"}, "ground_state": {"method": "r²SCAN+rVV10", "program": "dft", "energy_above_hull_meV_per_atom": 3, "magnetic_order": "ferromagnetic", "kind_of_order_is_decided_in_this_method": false}, "notes_on_the_results": {"notes": ["The electrons settled in another state when the spectrum was calculated.", "The remaining notes are on the crystal's structure and ground state.", "The magnetic order is undecided, since the lowest states are too close to rank with confidence. The spins lie 9.0 Å or more apart and hardly couple, so they would be paramagnetic at all but the lowest temperatures.", "Beside the open 4f shell of trivalent Ce, the gap in r²SCAN+rVV10 usually opens at the 4f levels, and one of this size was typically a third of HSE06's in our tests."]}, "run_times": {"this_calculation": ["r²SCAN+rVV10 single point with independent-particle optics (16 atoms, 4×4×4 k-mesh, 124 empty bands, k·p interpolation between the k-points, spin-polarised): 30 min on 16 vCPUs (Intel Xeon)."]}}